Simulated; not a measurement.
{"material": "amorphous Ge₂₀As₁₇Si₁₅S₄₈", "family": "selector and phase-change alloys", "design": {"base": "S", "second": "Ge", "second_percent": 20, "third": "As", "third_percent": 17, "fourth": "Si", "fourth_percent": 15}, "nominal_atomic_percent": {"As": 17.0, "Ge": 20.0, "S": 48.0, "Si": 15.0}, "method": "One cell of this glass, which learned potentials quenched from the melt and DFT then relaxed. One cell's values scatter about the glass's. The melts were cooled under a load, which was chosen to bring six trial glasses near their measured densities. So fast a quench leaves more disorder than a real glass has, and the composition may really crystallise or unmix. VASP then calculated the cells in r²SCAN+rVV10 at one k-point, without spin. A cell counts as relaxed if no force is over 0.15 eV/Å. A learned potential proposes how the ions follow a strain or a field, and directions in which it slides are pinned. That can leave one cell's modulus a fifth too high. The moduli are Voigt's averages, an upper bound. Neighbours are counted within 0.4 Å of the sum of their covalent radii but not across four-membered rings, and their means are over the atoms. The mean bond length averages each kind of bond's median. The formation energy is from the elements' crystals and molecules, whose runs had their own cutoff and k-meshes, with no correction. The electrons' responses are plain r²SCAN's. The spectrum is of independent electrons on a finer mesh, with the empty bands raised by HSE06's shift. Tauc's line is fitted where α is 100,000 to 400,000 per cm. The index is at 1550 nm, from that spectrum alone. The index leaves out the defects' absorption, below the Tauc gap or under 0.25 eV in r²SCAN. A nearly gapless cell's index can be a fifth from the others'.", "check_against_measurements": {"summary": "Against measurements on chalcogenide films and glasses, this method's mean error, and its root-mean-square error in a change, were: density 3% low and 4% (32 cases, and 1 with no value); Young's modulus 14% low and 20% (32 cases); index 7% high and 11% (18 cases); dielectric constant κ 4% high and 24% (8 cases, and 2 with no value); Tauc gap 22% low and 29% (27 cases). Over amorphous materials of all sorts, they were 1% high and 2% for 50 bond lengths, and 1% high and 13% for 53 coordination numbers. Between like materials the Tauc gap did no better than predicting no change. There were too few cases to judge dielectric constant κ. No formation energy or thermal conductivity was compared.", "properties": {"density": {"bar": "met", "least_change_taken_as_resolved": "10%"}, "Young's modulus": {"bar": "missed, with an error in a change of 20%, against a bar of 13% and 44% for predicting no change", "least_change_taken_as_resolved": "22%"}, "refractive index": {"bar": "missed, with an error in a change of 11%, against a bar of 3.5% and 22% for predicting no change", "least_change_taken_as_resolved": "13%"}, "mean bond length": {"bar": "missed, with an error in a change of 2.7% among films, against a bar of 2% and 22% for predicting no change", "least_change_taken_as_resolved": "4%"}, "mean coordination number": {"bar": "missed, with an error in a change of 13% (15% among films), against a bar of 10% and 69% for predicting no change", "least_change_taken_as_resolved": "17%"}}, "failed": {"Tauc gap, between like materials": "an error in a change of 29%, against a bar of 9% and 24% for predicting no change"}}, "atoms_in_the_cell": {"As": 16, "Ge": 20, "S": 47, "Si": 15}, "density_g_per_cm3": 3.074, "youngs_modulus_gpa": 24.156, "mean_coordination": 2.857, "mean_bond_length_angstrom": 2.291, "formation_energy_ev_per_atom": -0.339, "static_dielectric_constant": 8.923, "refractive_index": 2.596, "tauc_gap_ev": 1.565, "bulk_modulus_gpa": 17.407, "shear_modulus_gpa": 9.52, "electronic_dielectric_constant": 6.353, "hse06_gap_between_levels_at_gamma_ev": 1.601, "failures": [], "structure_from_the_learned_potential": {"cubic_cell_side_angstrom": 13.498, "positions_angstrom": {"As": [[11.464, 10.157, 6.028], [7.079, 7.193, 4.81], [2.862, 1.059, 10.496], [0.631, 1.661, 11.494], [1.794, 4.71, 10.117], [13.287, 0.329, 5.121], [11.893, 1.249, 6.995], [1.81, 0.143, 8.454], [13.297, 3.312, 9.912], [12.977, 11.216, 7.683], [3.81, 3.234, 9.85], [11.514, 12.947, 8.695], [0.15, 9.108, 5.403], [1.74, 3.785, 6.322], [0.033, 13.209, 10.093], [6.111, 7.608, 8.96]], "Ge": [[10.376, 8.64, 10.298], [1.747, 8.887, 12.517], [13.431, 7.441, 7.324], [10.126, 3.487, 10.59], [4.672, 6.78, 5.279], [1.835, 5.779, 7.848], [13.107, 5.049, 1.795], [3.824, 2.991, 7.359], [2.419, 6.459, 12.319], [4.033, 7.031, 7.664], [12.986, 8.008, 3.298], [12.558, 9.178, 9.089], [11.534, 12.125, 4.563], [7.808, 1.419, 11.046], [0.522, 2.187, 7.86], [0.349, 11.563, 12.007], [7.663, 6.847, 7.207], [6.172, 9.897, 8.006], [13.282, 8.554, 0.718], [11.421, 9.175, 12.584]], "S": [[4.19, 4.907, 4.134], [3.367, 6.322, 0.955], [9.534, 8.101, 7.434], [12.514, 2.151, 4.049], [6.27, 0.584, 12.45], [2.967, 9.098, 7.729], [0.867, 9.697, 10.491], [10.734, 4.54, 12.548], [11.088, 6.404, 10.014], [5.775, 4.122, 7.016], [5.15, 3.52, 0.063], [13.269, 6.385, 0.011], [8.141, 11.015, 8.005], [11.591, 11.412, 12.257], [11.45, 1.417, 0.729], [5.706, 9.972, 5.803], [4.509, 6.312, 11.367], [3.349, 10.203, 2.066], [2.555, 11.46, 5.288], [6.18, 10.908, 0.595], [9.498, 9.004, 0.348], [7.091, 6.121, 0.097], [0.879, 3.301, 1.252], [5.138, 11.428, 9.287], [11.026, 4.473, 2.366], [7.537, 3.688, 11.098], [8.201, 11.491, 11.242], [3.178, 8.161, 4.353], [6.49, 2.145, 4.107], [7.22, 0.749, 9.009], [8.85, 13.013, 0.823], [0.448, 6.0, 3.586], [10.708, 7.696, 3.458], [3.534, 13.333, 0.321], [9.623, 13.318, 4.208], [11.352, 11.147, 2.349], [8.313, 10.221, 3.271], [12.022, 5.725, 6.742], [4.267, 0.887, 6.571], [0.489, 13.354, 1.853], [3.08, 1.836, 3.329], [5.437, 12.661, 3.732], [3.603, 10.135, 12.143], [9.94, 1.239, 11.423], [7.673, 5.125, 4.166], [8.346, 2.845, 1.081], [8.756, 4.933, 7.726]], "Si": [[13.085, 1.783, 2.021], [10.011, 9.321, 2.343], [7.197, 4.013, 13.243], [10.417, 6.242, 8.021], [2.58, 0.073, 2.24], [10.408, 3.3, 0.687], [5.996, 4.05, 4.869], [7.301, 12.31, 12.995], [9.274, 11.997, 2.6], [4.081, 11.257, 0.369], [7.137, 12.162, 9.484], [4.727, 1.035, 4.484], [5.006, 5.648, 13.308], [3.591, 9.668, 5.802], [3.477, 11.842, 3.424]]}}, "structure_relaxed_by_dft": {"cubic_cell_side_angstrom": 13.525, "positions_angstrom": {"As": [[11.491, 10.149, 6.019], [7.106, 7.225, 4.855], [2.891, 1.084, 10.463], [0.637, 1.672, 11.45], [1.797, 4.765, 10.089], [13.334, 0.298, 5.07], [11.934, 1.193, 6.965], [1.854, 0.138, 8.407], [13.364, 3.33, 9.844], [13.033, 11.174, 7.68], [3.802, 3.282, 9.798], [11.581, 12.934, 8.7], [0.153, 9.113, 5.422], [1.758, 3.774, 6.237], [0.114, 13.201, 10.062], [6.083, 7.534, 9.002]], "Ge": [[10.389, 8.522, 10.385], [1.837, 8.525, 12.626], [13.441, 7.416, 7.346], [10.169, 3.328, 10.583], [4.691, 6.79, 5.264], [1.824, 5.738, 7.814], [13.04, 5.121, 1.733], [3.835, 3.0, 7.299], [2.532, 6.065, 12.846], [4.024, 7.012, 7.648], [13.043, 8.103, 3.248], [12.584, 9.15, 9.171], [11.565, 12.141, 4.557], [7.775, 1.366, 11.109], [0.549, 2.177, 7.796], [0.382, 11.511, 12.0], [7.697, 6.843, 7.254], [6.164, 9.848, 8.109], [13.367, 8.68, 0.721], [11.478, 9.269, 12.637]], "S": [[4.208, 4.924, 4.099], [4.044, 6.985, 1.081], [9.581, 8.099, 7.539], [12.53, 2.152, 4.05], [6.196, 0.617, 12.529], [2.961, 9.082, 7.791], [0.877, 9.529, 10.595], [10.834, 4.423, 12.515], [11.217, 6.335, 10.039], [5.803, 4.112, 6.971], [5.267, 3.859, 0.157], [12.882, 6.538, 0.036], [8.151, 10.939, 8.165], [11.612, 11.48, 12.129], [11.409, 1.365, 0.767], [5.714, 9.98, 5.893], [4.398, 6.366, 11.398], [3.268, 10.236, 2.132], [2.544, 11.465, 5.34], [6.11, 10.873, 0.594], [9.49, 9.21, 0.309], [7.446, 6.25, 13.238], [0.789, 3.356, 1.168], [5.12, 11.364, 9.391], [11.007, 4.44, 2.369], [7.562, 3.631, 11.036], [8.176, 11.553, 11.39], [3.179, 8.197, 4.391], [6.489, 2.185, 4.006], [7.145, 0.665, 9.085], [8.602, 13.172, 1.036], [0.425, 6.064, 3.508], [10.758, 7.791, 3.409], [3.486, 13.29, 0.315], [9.609, 13.305, 4.325], [11.296, 11.254, 2.316], [8.296, 10.227, 3.283], [12.022, 5.701, 6.723], [4.301, 0.902, 6.516], [0.48, 13.434, 1.806], [3.101, 1.868, 3.252], [5.417, 12.684, 3.734], [3.454, 10.105, 12.209], [9.901, 1.103, 11.479], [7.707, 5.163, 4.169], [8.346, 2.92, 1.01], [8.787, 4.923, 7.771]], "Si": [[13.069, 1.829, 2.001], [10.016, 9.403, 2.312], [7.29, 4.131, 13.163], [10.469, 6.213, 8.06], [2.558, 0.078, 2.239], [10.425, 3.271, 0.671], [6.016, 4.076, 4.823], [7.207, 12.367, 13.119], [9.225, 12.043, 2.683], [4.007, 11.203, 0.388], [7.109, 12.119, 9.599], [4.743, 1.066, 4.426], [5.303, 6.005, 13.269], [3.595, 9.67, 5.866], [3.445, 11.88, 3.468]]}}, "run_times": ["melt and quench on a learned NEP in LAMMPS, and an anneal on PET-MAD-S 1.6, 6 runs (98 to 102 atoms): 1,114 to 1,466 s each on 4 vCPUs (AMD EPYC).", "r²SCAN+rVV10 relaxation in VASP, 6 runs (98 to 102 atoms): 384 to 1,855 s each on 16 vCPUs (AMD EPYC, Intel Xeon).", "r²SCAN response to a field in VASP, 4 runs (98 to 102 atoms): 2,203 to 6,663 s each on 16 vCPUs (AMD EPYC).", "r²SCAN+rVV10 elastic constants in VASP, 6 runs (98 to 102 atoms): 806 to 1,171 s each on 16 vCPUs (AMD EPYC).", "HSE06 levels in VASP, 4 runs (98 to 102 atoms): 146 to 251 s each on 16 vCPUs (AMD EPYC).", "r²SCAN optical spectrum in VASP, 4 runs (98 to 102 atoms): 332 to 810 s each on 16 vCPUs (AMD EPYC, Intel Xeon).", "r²SCAN+rVV10 force constants in VASP, 3 runs (98 to 102 atoms): 481 to 758 s each on 16 vCPUs (AMD EPYC, Intel Xeon)."]}